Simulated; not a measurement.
{"formula": "Rb6OsF12", "space_group": "R-3", "property": "a calculation that gave no result", "of": {"calculation": "an absorption spectrum", "settings": {"gap": "HSE06", "wavelength": 589, "thickness": 500}}, "method": {"name": "an absorption spectrum, for the crystal as relaxed in r²SCAN", "program": "dft"}, "notes": ["The remaining notes are on the crystal's structure and ground state.", "The magnetic orders were compared without spin–orbit coupling, which is strong on Os, and can change which is lowest.", "r²SCAN can choose the wrong magnetic order, or give one to a crystal that really has none."], "caution": "The crystal's structure or ground state is in some doubt; see the notes after the results.", "structure": {"cell": {"a": 12.04, "c": 11.048}, "sites": [["Rb", "18f", 0.027, 0.2351, 0.6434], ["Os", "3a", 0, 0, 0], ["F", "18f", 0.0201, 0.1379, 0.9023], ["F", "18f", 0.0207, 0.2266, 0.3959]], "relaxed_in": "r²SCAN", "starting_structure": "a calculated one from the Alexandria database"}, "ground_state": {"method": "r²SCAN", "program": "dft", "energy_above_hull_meV_per_atom": 89, "magnetic_order": "ferromagnetic", "kind_of_order_is_decided_in_this_method": false}, "notes_on_the_results": {"notes": ["The electrons settled in another state when the spectrum was calculated.", "The remaining notes are on the crystal's structure and ground state.", "The magnetic order is undecided, since the lowest states are too close to rank with confidence. The spins lie 7.9 Å or more apart and hardly couple, so they would be paramagnetic at all but the lowest temperatures.", "The Os ions lie on a symmetry axis and, by a rough count from the net moment, may have their d level partly filled. Uniform strains that split it led to no clearly lower state, but no run started from a Jahn–Teller distortion that alternates from ion to ion. So r²SCAN could have missed a gap that needs such a distortion, or an order of the orbitals or charges.", "Without a U, the gap in r²SCAN of a compound with moments on an open d shell can be several times too narrow."]}, "run_times": {"this_calculation": ["r²SCAN single point with independent-particle optics (19 atoms, 224 k-points, 168 bands, k·p interpolation between the k-points, spin-polarised): 89 s on 16 vCPUs (Intel Xeon)."]}}